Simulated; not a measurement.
{"material": "amorphous Si₈₂Al₁₀Ba₈ oxynitride with 69% N", "nominal_atomic_percent": {"Al": 4.18, "Ba": 3.35, "N": 40.13, "O": 18.03, "Si": 34.3}, "how_its_cells_were_made": "The learned potential PET-MAD-S 1.6 cooled 6 melts of about 100 atoms (starting temperature 3700 to 4200 K) at 80 to 93 K/ps, with its pressure corrected to DFT's, to 45% of their starting temperature, and then to 300 K in a few ps. VASP, in r²SCAN+rVV10 without spin, then relaxed each glass's atoms and volume at 0 K. Springs kept the hot anions from pairing. So fast a quench leaves more disorder than a real glass has, and the composition may really crystallise or unmix.", "cell": "Number 3 of 6. One cell's values scatter about the glass's.", "atoms_in_the_cell": {"Al": 4, "Ba": 3, "N": 40, "O": 19, "Si": 35}, "structure": {"method": "A learned potential's quench, last relaxed in r²SCAN+rVV10 by our DFT code.", "cubic_cell_side_angstrom": 10.752, "positions_angstrom": {"Al": [[0.2, 0.03, 2.9], [5.8, 1.64, 7.29], [6.23, 7.97, 2.85], [10.22, 6.94, 7.07]], "Ba": [[6.51, 8.42, 7.32], [7.23, 4.78, 1.84], [4.05, 1.8, 0.87]], "N": [[7.5, 1.81, 6.63], [1.99, 10.28, 2.71], [0.11, 6.38, 2.41], [0.85, 6.16, 6.16], [10.69, 3.97, 9.45], [2.96, 5.94, 2.76], [4.53, 8.59, 3.25], [0.33, 10.15, 4.7], [7.33, 2.19, 0.67], [9.02, 0.79, 2.51], [9.14, 8.54, 3.1], [9.25, 8.12, 5.98], [9.61, 0.71, 10.11], [3.04, 0.44, 5.27], [5.07, 8.85, 9.94], [1.4, 3.98, 1.46], [3.16, 5.0, 5.36], [9.69, 10.74, 7.12], [1.59, 3.67, 7.03], [3.1, 3.03, 3.46], [6.93, 6.9, 9.58], [6.71, 9.74, 2.77], [3.1, 9.93, 8.03], [0.91, 1.72, 8.28], [2.55, 7.97, 1.36], [9.43, 3.78, 7.26], [2.74, 3.62, 9.66], [0.9, 8.54, 6.95], [0.81, 4.28, 4.17], [0.49, 1.82, 2.91], [3.84, 1.83, 7.64], [2.77, 10.45, 0.04], [4.19, 6.26, 10.33], [2.29, 8.22, 4.5], [4.82, 0.96, 3.24], [1.5, 5.94, 0.02], [7.52, 4.1, 4.95], [9.44, 2.1, 5.06], [9.38, 6.29, 8.58], [0.07, 9.22, 1.03]], "O": [[8.23, 10.4, 4.86], [6.21, 1.87, 8.97], [7.07, 7.35, 4.27], [7.88, 4.07, 9.53], [5.58, 5.53, 6.03], [2.31, 8.11, 9.43], [6.05, 7.11, 1.36], [5.44, 3.89, 10.36], [9.42, 3.82, 2.84], [5.22, 4.69, 3.61], [8.24, 10.03, 0.7], [0.5, 9.94, 9.12], [3.4, 7.13, 6.82], [5.31, 10.73, 6.76], [9.08, 8.73, 9.42], [4.29, 4.86, 8.01], [9.24, 6.01, 4.36], [9.06, 7.07, 0.63], [5.01, 2.75, 5.36]], "Si": [[10.48, 0.57, 8.61], [8.44, 0.95, 0.72], [6.81, 2.91, 9.99], [10.01, 7.79, 1.79], [0.18, 3.23, 7.87], [8.25, 10.11, 3.22], [4.18, 4.69, 9.62], [1.92, 9.57, 1.19], [5.92, 4.21, 5.06], [5.18, 10.14, 3.21], [3.1, 7.7, 3.02], [1.51, 4.69, 5.7], [3.95, 1.77, 4.39], [9.64, 9.77, 10.55], [1.3, 4.25, 10.46], [1.45, 3.14, 2.97], [9.22, 4.62, 8.78], [1.55, 5.71, 1.73], [3.59, 4.69, 3.74], [8.67, 7.54, 4.47], [1.65, 9.14, 8.33], [8.54, 7.21, 9.78], [9.69, 2.24, 3.41], [2.48, 2.63, 8.13], [10.26, 5.15, 3.49], [2.73, 7.05, 10.64], [3.68, 9.62, 9.67], [8.38, 3.16, 5.98], [4.08, 5.64, 6.62], [8.67, 0.82, 5.95], [3.7, 0.3, 6.89], [10.36, 9.48, 6.08], [2.01, 9.99, 4.39], [5.64, 7.36, 10.51], [1.95, 7.44, 5.98]]}}, "density": {"method": "The volume that VASP's r²SCAN+rVV10 gave after the learned potential's quench.", "known_error": "It was 4% from the measured density (root mean square) in 45 oxide glasses and dense films.", "g_per_cm3": 3.16}, "thermal_conductivity": {"method": "Calculated by the harmonic theory of Allen and Feldman, in r²SCAN+rVV10 without spin, by our plane-wave PAW DFT code. That relaxed the cell's atoms again at its volume, to 0.003 eV/Å, and found its force constants by perturbation theory, at 500 eV and Γ. They were interpolated to 4×4×4 wavevectors, with the long-ranged forces of the Born charges. A mode's diffusivity sums its couplings to the others by the heat flux, and we gave that sum's delta function a Gaussian's standard deviation of 1.6 meV, which is four spacings of the lower half of the modes. The modes have Bose–Einstein statistics, and the structure is frozen at every temperature. Anharmonicity, the long free paths of sound waves, any electrons' heat and a film's interfaces are left out.", "known_error": "It usually reads low, and it failed its check on films. For about 55 bulk oxide glasses at room temperature, it gave a median 0.8 of the measured value, and 0.65 to 1.1 for eight in ten. About a quarter of those were measured as diffusivities, which we multiplied by our own heat capacities. For 19 oxide and nitride films the median was 0.8 too, but that range was 0.5 to 1.6, and it predicted the changes between one laboratory's films no better than assuming none. In–Zn and In–Ga–Zn oxides read 0.45 to 0.75, and no oxide of Hf or Zr could be checked. Other temperatures are nearly unchecked, and the cold values can be much lower still, as Si₃N₄'s was at 100 K.", "at_300_k_w_per_m_k": 1.09, "along_x_y_and_z_at_300_k_w_per_m_k": [1.07, 1.17, 1.03], "by_temperature_w_per_m_k": {"100 K": 0.406, "150 K": 0.652, "200 K": 0.842, "250 K": 0.983, "300 K": 1.09, "400 K": 1.23, "500 K": 1.32, "600 K": 1.38}}, "dielectric_response": {"method": "Perturbation theory in r²SCAN+rVV10 by our DFT code, on a shifted 2×2×2 mesh, with the ions' part from the harmonic modes at Γ. One soft mode can dominate that part in a cell.", "known_error": "These weren't themselves checked against measurements. In 356 oxide cells both constants were a median 2% above those of a method in VASP, whose static constant erred by about 25% against measured oxides. That one was 1.6 to 1.8 times too high for five of nine films with much La or Zr, and only 0.4 to 0.6 of the four highest measured constants, those of Nb₂O₅, SrTa₂O₆, LaLuO₃ and a bismuth borate.", "electronic_dielectric_constant": 3.52, "static_dielectric_constant": 9.03, "mean_born_charges_e": {"Al": 2.76, "Ba": 2.79, "N": -2.33, "O": -2.02, "Si": 3.21}}, "run_times": ["r²SCAN+rVV10 relaxation, perturbation theory with a field and Allen–Feldman sums in our DFT code (101 atoms): 396 s on 16 vCPUs (AMD EPYC)."]}